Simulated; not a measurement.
{"formula": "EuFe4Al8", "space_group": "I4/mmm", "property": "phonon spectrum", "method": {"name": "harmonic phonons by finite displacements in r²SCAN", "program": "The DFT code for the forces and phonopy 4.13 for the interpolation, with our own scripts for the force constants and sums", "known_error": "In our tests on crystals that r²SCAN makes magnetic metals, the highest optical frequency at Γ, without any longitudinal shift, was typically 4% from the measured one and at worst 19% (12 crystals), but it gave a stable ferromagnet (hcp Co) a large imaginary mode in two programs."}, "notes": ["The force constants are from frozen waves at 8 distinct wavevectors, on a superlattice that is at least 17 Å across.", "The electrons are smeared by 0.15 eV, which weakens any anomaly that comes from the Fermi surface.", "The sums over the modes are given whether or not the crystal survives to each temperature, and leave out anharmonicity, thermal expansion, the electrons' part and the spins' part.", "The forces are those of its calculated ferrimagnetic order at 0 K.", "The k-points can move a metal's low modes far: in our tests a denser mesh raised one by half in one metal, and made a large imaginary one real in another.", "An instability that the Fermi surface causes between the calculated wavevectors could be missed, as could a weak one to a uniform strain.", "The Debye temperature is that of a Debye spectrum with the same mean frequency, and can lie far from the usual one, which rests on the sound waves.", "The dispersion's lines are in the reciprocal axes of the conventional cell, and run from Γ up to the wave that doubles the primitive cell. A point with * is interpolated, which is least sure for the lowest branches, and can make a real mode imaginary.", "Wavevectors q are in the reciprocal axes of the conventional cell. After ≡ comes the shortest equivalent one.", "The remaining notes are on the crystal's structure and ground state.", "r²SCAN puts Eu's filled 4f levels too high, which narrows the gap of a compound of divalent Eu or closes it, and its volume can be 5% too small. It also binds trivalent Eu too weakly, by about 0.6 eV for each Eu atom beyond its usual error, in our test against measurement.", "r²SCAN can give a metal moments that are too large, or that the real one lacks, and can choose the wrong order."], "values": {"has_imaginary_modes": false, "highest_frequency_cm-1": 388, "optical_frequencies_at_gamma_cm-1": [127, 127, 128, 154, 174, 174, 183, 185, 192, 206, 207, 207, 207, 229, 229, 232, 238, 248, 248, 254, 254, 260, 267, 267, 307, 307, 309, 322, 322, 328, 339, 339, 347, 348, 370, 370], "frequencies_at_zone_boundary_cm-1": {"q = (1/2, 1/2, 0)": [76, 99, 105, 109, 132, 132, 148, 151, 166, 177, 178, 193, 197, 202, 206, 214, 226, 226, 227, 238, 240, 242, 246, 258, 265, 265, 279, 304, 311, 313, 315, 328, 339, 341, 343, 343, 344, 360, 365], "q = (1/2, 0, 1/2)": [88, 104, 110, 132, 154, 158, 160, 185, 186, 188, 197, 198, 200, 216, 219, 219, 224, 228, 240, 245, 246, 259, 259, 265, 267, 267, 272, 288, 299, 310, 312, 313, 319, 328, 328, 332, 354, 355, 368], "q = (0, 0, 1) ≡ (1, 0, 0)": [96, 96, 100, 109, 109, 110, 136, 177, 180, 195, 195, 199, 199, 204, 204, 207, 210, 228, 235, 248, 248, 248, 251, 251, 260, 273, 290, 294, 294, 299, 315, 332, 332, 338, 341, 345, 345, 353, 388]}, "dispersion_cm-1": {"(ζ, 0, 0)": {"ζ = 0": [0, 0, 0, 127, 127, 128, 154, 174, 174, 183, 185, 192, 206, 207, 207, 207, 229, 229, 232, 238, 249, 249, 254, 254, 260, 267, 267, 307, 307, 309, 322, 322, 327, 339, 339, 347, 348, 370, 370], "ζ = 1/2*": [63, 65, 105, 123, 125, 128, 138, 163, 175, 181, 187, 195, 197, 202, 210, 211, 223, 225, 232, 242, 246, 248, 250, 256, 262, 267, 274, 306, 307, 312, 314, 320, 338, 341, 344, 346, 348, 351, 378], "ζ = 1": [96, 96, 100, 109, 109, 110, 136, 177, 180, 195, 195, 199, 199, 204, 204, 207, 210, 228, 235, 248, 248, 248, 251, 251, 260, 273, 290, 294, 294, 299, 315, 332, 332, 338, 341, 345, 345, 353, 388]}, "(ζ, ζ, 0)": {"ζ = 0": [0, 0, 0, 127, 127, 128, 154, 174, 174, 183, 185, 192, 206, 207, 207, 207, 229, 229, 232, 238, 249, 249, 254, 254, 260, 267, 267, 307, 307, 309, 322, 322, 327, 339, 339, 347, 348, 370, 370], "ζ = 1/4*": [46, 62, 79, 125, 125, 128, 139, 174, 182, 182, 182, 194, 201, 202, 204, 206, 215, 231, 234, 242, 245, 247, 251, 259, 262, 266, 268, 310, 310, 312, 312, 323, 339, 340, 340, 345, 347, 366, 368], "ζ = 1/2": [76, 99, 105, 109, 132, 132, 148, 151, 166, 177, 178, 193, 197, 202, 206, 214, 226, 226, 227, 238, 240, 242, 246, 258, 265, 265, 279, 304, 311, 313, 315, 328, 339, 341, 343, 343, 344, 360, 365]}, "(0, 0, ζ)": {"ζ = 0": [0, 0, 0, 127, 127, 128, 154, 174, 174, 183, 185, 192, 206, 207, 207, 207, 229, 229, 232, 238, 249, 249, 254, 254, 260, 267, 267, 307, 307, 309, 322, 322, 327, 339, 339, 347, 348, 370, 370], "ζ = 1/2*": [93, 102, 102, 137, 137, 152, 165, 170, 188, 195, 195, 213, 215, 215, 221, 221, 222, 227, 240, 249, 249, 255, 259, 259, 260, 272, 276, 297, 301, 307, 307, 321, 321, 324, 330, 331, 352, 352, 367], "ζ = 1": [96, 96, 100, 109, 109, 110, 136, 177, 180, 195, 195, 199, 199, 204, 204, 207, 210, 228, 235, 248, 248, 248, 251, 251, 260, 273, 290, 294, 294, 299, 315, 332, 332, 338, 341, 345, 345, 353, 388]}}, "density_of_states": {"bin_width_cm-1": 20, "percent_of_modes": [0, 0, 0, 1, 4, 3, 5, 3, 6, 9, 10, 8, 11, 8, 3, 9, 9, 7, 3, 0]}, "mean_frequency_cm-1": 238, "mean_frequency_by_element_cm-1": {"Eu": 115, "Fe": 211, "Al": 268}, "debye_temperature_of_the_mean_frequency_K": 457, "widest_gap_cm-1": 0, "zero_point_energy_meV_per_atom": 44.3, "vibrational_free_energy_meV_per_atom": {"50 K": 44, "100 K": 43, "200 K": 31, "298 K": 10, "600 K": -95, "1000 K": -292}, "vibrational_entropy_J_per_K_mol_atoms": {"50 K": 1.0, "100 K": 5.5, "200 K": 16.2, "298 K": 24.5, "600 K": 40.9, "1000 K": 53.4}, "isochoric_heat_capacity_J_per_K_mol_atoms": {"50 K": 2.9, "100 K": 10.8, "200 K": 19.4, "298 K": 22.2, "600 K": 24.2, "1000 K": 24.7}, "isochoric_specific_heat_at_298_K_J_per_g_K": 0.488, "mean_on_site_force_constant_N_per_m": {"Eu": 138, "Fe": 157, "Al": 121}, "rms_displacement_along_one_axis_at_298_K_Å": {"Eu": 0.07, "Fe": 0.066, "Al": 0.077}, "rms_displacement_along_one_axis_at_0_K_Å": {"Eu": 0.033, "Fe": 0.04, "Al": 0.051}, "rms_displacement_by_axis_at_298_K_Å": {"Eu": {"c": 0.074, "perpendicular to c": 0.068}, "Fe": {"c": 0.064, "perpendicular to c": 0.067}, "Al": {"c": 0.079, "perpendicular to c": 0.076}}}, "structure": {"cell": {"a": 8.8, "c": 5.015}, "sites": [["Eu", "2a", 0, 0, 0], ["Fe", "8f", 0.25, 0.25, 0.25], ["Al", "8i", 0.3421, 0, 0], ["Al", "8j", 0.2747, 0.5, 0]], "relaxed_in": "r²SCAN", "starting_structure": "a calculated one from the Materials Project"}, "ground_state": {"method": "r²SCAN", "program": "dft", "energy_above_hull_meV_per_atom": 0, "magnetic_order": "ferrimagnetic"}, "notes_on_the_results": {"notes": ["The zone's boundary is listed only where a wave doubles the cell. The softest mode there has 47% of its kinetic energy on Eu, 29% on Al and 25% on Fe, and moves the atoms mostly along c. Eu moves furthest.", "The spectrum has no gap wider than 6 cm⁻¹."]}, "run_times": {"this_property": ["r²SCAN single point, 63 runs (spin-polarised): from 32 s (13 atoms, 648 k-points) to 22 min (78 atoms, 108 k-points) on 16 vCPUs, summing to 8.9 h.", "phonopy, phonon spectrum and thermal properties from given force constants (13 atoms): 3 s on 4 vCPUs (AMD EPYC).", "phonopy, phonon density of states from given force constants (13 atoms): 1 s on 4 vCPUs (AMD EPYC).", "phonopy, phonon dispersion from given force constants (13 atoms): 1 s on 4 vCPUs (AMD EPYC).", "Together these used 142 vCPU-hours."]}}